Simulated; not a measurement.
{"material": "amorphous Hf₅₄Zr₂₆Al₁₅La₅ oxide", "nominal_atomic_percent": {"Al": 5.17, "Hf": 18.62, "La": 1.72, "O": 65.52, "Zr": 8.97}, "how_its_cells_were_made": "The learned potential PET-MAD-S 1.6 cooled 6 melts of about 100 atoms (starting temperature 4300 to 4500 K) at 94 to 99 K/ps, with its pressure corrected to DFT's, to 45% of their starting temperature, and then to 300 K in a few ps. VASP, in r²SCAN+rVV10 without spin, then relaxed each glass's atoms and volume at 0 K. Springs kept the hot anions from pairing. So fast a quench leaves more disorder than a real glass has, and the composition may really crystallise or unmix.", "cells": 6, "density": {"method": "The volume that VASP's r²SCAN+rVV10 gave after the learned potential's quench.", "known_error": "It was 4% from the measured density (root mean square) in 45 oxide glasses and dense films.", "g_per_cm3": 7.46}, "thermal_conductivity": {"method": "Calculated by the harmonic theory of Allen and Feldman, in r²SCAN+rVV10 without spin, by our plane-wave PAW DFT code. That relaxed each cell's atoms again at its volume, to 0.003 eV/Å, and found its force constants by perturbation theory, at 500 eV and Γ. They were interpolated to 4×4×4 wavevectors, with the long-ranged forces of the Born charges. A mode's diffusivity sums its couplings to the others by the heat flux, and we gave that sum's delta function a Gaussian's standard deviation of 1.1 to 1.2 meV, which is four spacings of the lower half of the modes. The modes have Bose–Einstein statistics, and the structure is frozen at every temperature. Anharmonicity, the long free paths of sound waves, any electrons' heat and a film's interfaces are left out.", "known_error": "It usually reads low, and it failed its check on films. For about 55 bulk oxide glasses at room temperature, it gave a median 0.8 of the measured value, and 0.65 to 1.1 for eight in ten. About a quarter of those were measured as diffusivities, which we multiplied by our own heat capacities. For 19 oxide and nitride films the median was 0.8 too, but that range was 0.5 to 1.6, and it predicted the changes between one laboratory's films no better than assuming none. In–Zn and In–Ga–Zn oxides read 0.45 to 0.75, and no oxide of Hf or Zr could be checked. Other temperatures are nearly unchecked, and the cold values can be much lower still, as Si₃N₄'s was at 100 K.", "numerical_tests": "In tests on three to fourteen oxide cells each, other k-points, a higher cutoff or HSE06 moved the value at 300 K by under 2%. Twice the atoms moved Al₂O₃'s by 2%, and SiO₂'s by −1 ± 8%. VASP's force constants, with our own sum, agreed within 3% in two cells.", "cautions": ["Some of these results are doubtful; see the notes after them."], "at_300_k_w_per_m_k": 0.857, "its_standard_error_over_the_cells": 0.02, "by_cell_at_300_k_w_per_m_k": {"1": 0.901, "2": 0.905, "3": 0.795, "4": 0.845, "5": 0.853, "6": 0.844}, "thermal_diffusivity_at_300_k_mm2_per_s": 0.342, "by_temperature_w_per_m_k": {"100 K": 0.408, "150 K": 0.574, "200 K": 0.7, "250 K": 0.791, "300 K": 0.857, "400 K": 0.94, "500 K": 0.987, "600 K": 1.01}, "notes_on_the_results": {"cautions": ["In cell 2, some interpolated modes away from Γ are imaginary, and are left out."]}}, "minimum_thermal_conductivity": {"method": "Cahill and Pohl's formula, for comparison, with the speeds of sound from Voigt's averages of VASP's r²SCAN+rVV10 elastic constants. For those a learned potential proposed how the ions follow a strain.", "known_error": "For about 75 oxides and nitrides, the value at 300 K was a median 1.0 times the measured one, and 0.7 to 1.6 for eight in ten. Such cells' Young's moduli average about a fifth under the measured ones, so the speeds are probably a tenth low.", "longitudinal_and_transverse_speeds_km_per_s": [5.25, 2.7], "at_300_k_w_per_m_k": 0.98, "at_high_temperature_w_per_m_k": 1.1}, "thermodynamics": {"method": "Our harmonic sums over the same r²SCAN+rVV10 modes of our DFT code, at constant volume.", "known_error": "They weren't checked against measurements. They leave out anharmonicity, expansion, the glass transition and the configurational entropy.", "heat_capacity_j_per_g_k": {"100 K": 0.135, "150 K": 0.205, "200 K": 0.262, "250 K": 0.304, "300 K": 0.336, "400 K": 0.376, "500 K": 0.399, "600 K": 0.413}, "vibrational_entropy_at_300_k_j_per_k_and_mole_of_atoms": 19.3, "zero_point_energy_mev_per_atom": 69.9}, "vibrations": {"method": "Our sums over the same harmonic r²SCAN+rVV10 modes and Allen–Feldman diffusivities of our DFT code, with the cells pooled. A participation ratio is 1 where all atoms share a mode's energy equally.", "known_error": "They weren't checked against measurements. In four cells of various glasses, VASP's wavenumbers agreed within about 5 cm⁻¹ (root mean square). So small a cell describes the lowest band poorly, and overstates a localised mode's participation ratio.", "columns": ["per cent of the modes", "their mean diffusivity in mm²/s", "per cent of the conductivity at 300 K", "their mean participation ratio at Γ", "per cent of the infrared intensity at Γ, by the Born charges of every cell"], "by_wavenumber_per_cm": {"0 to 50": [1.6, 0.887, 5.5, 0.2, 0.1], "50 to 100": [7.2, 0.499, 13.8, 0.21, 0.7], "100 to 150": [9.2, 0.404, 14.1, 0.25, 1.5], "150 to 200": [8.5, 0.349, 10.9, 0.33, 3.3], "200 to 250": [8.1, 0.286, 8.2, 0.38, 6.5], "250 to 300": [7.6, 0.302, 7.8, 0.4, 11.4], "300 to 350": [7.2, 0.304, 7.0, 0.38, 12.6], "350 to 400": [7.0, 0.307, 6.5, 0.37, 11.5], "400 to 450": [7.3, 0.321, 6.5, 0.37, 10.6], "450 to 500": [7.0, 0.296, 5.4, 0.33, 11.3], "500 to 550": [6.4, 0.281, 4.2, 0.32, 9.0], "550 to 600": [5.6, 0.275, 3.3, 0.3, 7.0], "600 to 650": [4.1, 0.278, 2.2, 0.28, 4.0], "650 to 700": [3.7, 0.287, 1.8, 0.28, 3.3], "700 to 750": [3.7, 0.25, 1.4, 0.23, 2.3], "750 to 800": [3.1, 0.19, 0.8, 0.16, 2.0], "800 to 850": [1.9, 0.135, 0.3, 0.11, 1.5], "850 to 900": [0.9, 0.119, 0.1, 0.06, 1.1], "900 to 950": [0.1, 0.1, 0.0, 0.05, 0.1]}}, "dielectric_response": {"method": "Perturbation theory in r²SCAN+rVV10 by our DFT code, on a shifted 2×2×2 mesh, with the ions' part from the harmonic modes at Γ. One soft mode can dominate that part in a cell, so these are medians over every cell.", "known_error": "These weren't themselves checked against measurements. In 356 oxide cells both constants were a median 2% above those of a method in VASP, whose static constant erred by about 25% against measured oxides. That one was 1.6 to 1.8 times too high for five of nine films with much La or Zr, and only 0.4 to 0.6 of the four highest measured constants, those of Nb₂O₅, SrTa₂O₆, LaLuO₃ and a bismuth borate.", "electronic_dielectric_constant": 4.24, "static_dielectric_constant": 18.8, "mean_born_charges_e": {"Al": 2.96, "Hf": 4.95, "La": 4.3, "O": -2.45, "Zr": 5.02}}, "run_times": ["r²SCAN+rVV10 relaxation, perturbation theory with a field and Allen–Feldman sums in our DFT code, 6 runs (99 to 104 atoms): 620 to 752 s each on 16 vCPUs (AMD EPYC)."]}